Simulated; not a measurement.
{"material": "amorphous Si₃₆Hf₃₄La₃₀ oxide", "family": "amorphous high-κ oxides", "design": {"base": "Hf", "second": "Si", "second_percent": 36, "third": "La", "third_percent": 30, "fourth": null, "fourth_percent": 0, "nitrogen": 0}, "nominal_atomic_percent": {"Hf": 11.93, "La": 10.53, "O": 64.91, "Si": 12.63}, "method": "One cell of this glass, which learned potentials quenched from the melt and DFT then relaxed. One cell's values scatter about the glass's. Springs kept the hot anions from pairing. So fast a quench leaves more disorder than a real glass has, and the composition may really crystallise or unmix. VASP then calculated the cells in r²SCAN+rVV10 at one k-point, without spin. A cell counts as relaxed if no force is over 0.15 eV/Å. A learned potential proposes how the ions follow a strain or a field, and directions in which it slides are pinned. That can leave one cell's modulus a fifth too high. The moduli are Voigt's averages, an upper bound. Neighbours are counted within 1.32 times the cation's usual distance to its three nearest anions, and their means are over the cations. The mean bond length averages each kind of bond's median. The formation energy is from the elements' crystals and molecules, whose runs had their own cutoff and k-meshes, with no correction. The electrons' responses are plain r²SCAN's. The spectrum is of independent electrons on a finer mesh, with the empty bands raised by HSE06's shift. Tauc's line is fitted where α is 30,000 to 200,000 per cm, and no gap is given where it ends well below the cells' lowest transitions. The index is at 633 nm, from ε∞ in a finite field, with that spectrum's dispersion.", "check_against_measurements": {"summary": "Against measurements on dense films and bulk glasses of oxides and oxynitrides, this method's mean error, and its root-mean-square error in a change, were: density 1% low and 5% (45 cases); Young's modulus 18% low and 21% (29 cases); index 1% high and 3% (34 cases); dielectric constant κ 3% low and 37% (76 cases); Tauc gap 13% low and 23% (31 cases, and 1 with no value). Over amorphous materials of all sorts, they were 1% high and 2% for 50 bond lengths, and 1% high and 13% for 53 coordination numbers. No formation energy or thermal conductivity was compared.", "properties": {"density": {"bar": "met", "least_change_taken_as_resolved": "12%"}, "Young's modulus": {"bar": "missed, with an error in a change of 21% (23% among films), against a bar of 11% and 64% for predicting no change", "least_change_taken_as_resolved": "26%"}, "refractive index": {"bar": "missed, with an error in a change of 4.1% among films, against a bar of 3.5% and 19% for predicting no change", "least_change_taken_as_resolved": "7%"}, "dielectric constant κ": {"bar": "missed, with an error in a change of 37% (45% among films), against a bar of 15% and 90% for predicting no change", "least_change_taken_as_resolved": "57%"}, "Tauc gap": {"bar": "missed, with an error in a change of 23%, against a bar of 9% and 39% for predicting no change", "least_change_taken_as_resolved": "26%"}, "mean bond length": {"bar": "missed, with an error in a change of 2.7% among films, against a bar of 2% and 22% for predicting no change", "least_change_taken_as_resolved": "4%"}, "mean coordination number": {"bar": "missed, with an error in a change of 13% (15% among films), against a bar of 10% and 69% for predicting no change", "least_change_taken_as_resolved": "17%"}}}, "atoms_in_the_cell": {"Hf": 12, "La": 10, "O": 63, "Si": 12}, "density_g_per_cm3": 6.132, "youngs_modulus_gpa": 77.839, "mean_coordination": 5.824, "mean_bond_length_angstrom": 2.127, "formation_energy_ev_per_atom": -3.518, "static_dielectric_constant": 17.488, "refractive_index": 1.884, "tauc_gap_ev": 5.955, "bulk_modulus_gpa": 90.31, "shear_modulus_gpa": 28.694, "electronic_dielectric_constant": 3.471, "hse06_gap_between_levels_at_gamma_ev": 5.827, "failures": [], "structure_from_the_learned_potential": {"cubic_cell_side_angstrom": 10.99, "positions_angstrom": {"Hf": [[1.696, 8.152, 2.394], [9.524, 4.38, 9.66], [8.875, 2.28, 4.559], [6.627, 0.936, 2.093], [4.13, 9.808, 7.658], [3.593, 5.544, 1.084], [0.863, 1.189, 1.856], [6.301, 4.603, 2.546], [4.827, 8.225, 10.484], [2.714, 2.651, 7.313], [10.475, 9.781, 0.391], [7.808, 1.525, 10.016]], "La": [[4.215, 5.791, 8.182], [9.652, 6.334, 1.976], [5.496, 8.375, 3.254], [3.796, 2.567, 3.847], [0.867, 5.331, 5.947], [0.983, 7.081, 9.706], [10.906, 0.445, 8.442], [9.64, 9.895, 4.226], [8.53, 7.926, 8.593], [3.916, 1.294, 10.148]], "O": [[4.795, 0.141, 3.031], [10.912, 8.026, 3.075], [7.612, 6.395, 6.338], [8.273, 0.074, 8.474], [8.081, 0.746, 3.39], [5.01, 7.006, 1.328], [6.132, 6.19, 9.759], [6.332, 4.441, 7.416], [1.915, 9.168, 7.837], [9.586, 2.308, 9.417], [10.241, 2.314, 2.601], [3.328, 6.827, 10.275], [6.613, 1.846, 8.066], [1.085, 2.839, 0.754], [6.071, 1.074, 0.055], [4.239, 4.666, 2.87], [5.448, 4.32, 0.625], [10.439, 0.982, 4.909], [7.499, 3.867, 10.003], [1.783, 2.336, 9.215], [5.972, 2.635, 2.937], [10.284, 9.108, 9.429], [6.649, 6.183, 3.832], [1.097, 1.525, 6.668], [6.871, 8.736, 10.328], [3.149, 6.43, 6.081], [10.557, 10.652, 2.202], [4.161, 10.003, 9.738], [2.158, 10.147, 2.834], [1.416, 8.222, 5.413], [8.502, 10.735, 0.047], [6.749, 9.808, 1.798], [6.048, 10.388, 7.161], [4.688, 2.704, 6.157], [4.037, 8.981, 5.726], [1.022, 8.519, 0.522], [3.243, 7.6, 3.694], [1.576, 1.671, 3.739], [3.023, 1.03, 1.395], [0.542, 4.636, 9.795], [2.992, 4.175, 10.694], [9.529, 6.425, 9.959], [4.806, 8.004, 8.384], [7.666, 8.412, 4.551], [10.471, 9.606, 6.624], [8.314, 3.839, 2.96], [8.117, 2.135, 0.999], [9.314, 6.27, 4.313], [9.741, 4.235, 0.762], [2.17, 4.59, 7.677], [0.535, 0.351, 10.824], [8.887, 8.446, 1.072], [9.066, 4.796, 7.716], [1.811, 6.229, 1.67], [3.521, 0.764, 7.815], [0.151, 7.175, 7.441], [7.989, 0.965, 5.962], [7.862, 3.739, 5.548], [10.631, 3.375, 5.154], [4.447, 3.227, 8.601], [3.997, 9.325, 1.283], [2.13, 3.301, 5.408], [7.465, 5.61, 1.098]], "Si": [[0.727, 2.099, 5.126], [9.158, 3.119, 1.75], [1.56, 3.497, 10.368], [7.879, 6.818, 4.75], [0.725, 8.614, 6.868], [7.798, 4.786, 6.727], [3.02, 7.819, 5.293], [7.683, 9.405, 0.555], [7.24, 0.455, 7.26], [6.641, 5.055, 10.768], [3.52, 10.633, 2.113], [5.581, 2.986, 7.473]]}}, "structure_relaxed_by_dft": {"cubic_cell_side_angstrom": 10.971, "positions_angstrom": {"Hf": [[1.722, 8.138, 2.342], [9.515, 4.365, 9.633], [8.862, 2.27, 4.544], [6.628, 0.927, 2.077], [4.095, 9.813, 7.65], [3.59, 5.515, 1.075], [0.866, 1.168, 1.877], [6.293, 4.597, 2.545], [4.813, 8.203, 10.462], [2.712, 2.668, 7.319], [10.463, 9.763, 0.393], [7.801, 1.509, 9.993]], "La": [[4.239, 5.801, 8.123], [9.657, 6.312, 1.943], [5.482, 8.379, 3.266], [3.812, 2.552, 3.871], [0.824, 5.309, 5.967], [0.988, 7.041, 9.686], [10.914, 0.45, 8.443], [9.635, 9.869, 4.224], [8.535, 7.971, 8.548], [3.91, 1.304, 10.142]], "O": [[4.79, 0.1, 3.043], [10.914, 8.025, 3.017], [7.637, 6.381, 6.335], [8.251, 0.037, 8.457], [8.068, 0.733, 3.387], [4.99, 7.002, 1.338], [6.121, 6.204, 9.741], [6.361, 4.436, 7.429], [1.885, 9.186, 7.816], [9.58, 2.287, 9.415], [10.221, 2.303, 2.621], [3.336, 6.767, 10.239], [6.612, 1.839, 8.066], [1.024, 2.807, 0.762], [6.063, 1.076, 0.047], [4.228, 4.65, 2.869], [5.444, 4.331, 0.624], [10.43, 0.977, 4.911], [7.497, 3.876, 9.986], [1.764, 2.326, 9.203], [5.961, 2.618, 2.919], [10.279, 9.106, 9.411], [6.637, 6.164, 3.844], [1.107, 1.524, 6.666], [6.85, 8.728, 10.293], [3.112, 6.448, 6.071], [10.512, 10.647, 2.193], [4.15, 9.994, 9.725], [2.107, 10.16, 2.802], [1.377, 8.245, 5.393], [8.49, 10.711, 0.046], [6.724, 9.779, 1.785], [6.01, 10.387, 7.135], [4.696, 2.711, 6.162], [4.0, 9.0, 5.707], [1.031, 8.498, 0.482], [3.226, 7.605, 3.679], [1.592, 1.673, 3.749], [3.051, 1.065, 1.419], [0.55, 4.622, 9.8], [2.993, 4.083, 10.738], [9.511, 6.403, 9.923], [4.776, 8.006, 8.361], [7.661, 8.397, 4.544], [10.388, 9.571, 6.624], [8.292, 3.829, 2.944], [8.113, 2.111, 0.998], [9.321, 6.262, 4.297], [9.72, 4.218, 0.749], [2.166, 4.607, 7.698], [0.578, 0.329, 10.816], [8.874, 8.42, 1.064], [9.115, 4.727, 7.657], [1.788, 6.203, 1.632], [3.505, 0.779, 7.812], [0.138, 7.167, 7.435], [7.982, 0.978, 5.958], [7.825, 3.737, 5.504], [10.61, 3.375, 5.148], [4.447, 3.24, 8.6], [3.936, 9.293, 1.279], [2.123, 3.306, 5.421], [7.457, 5.62, 1.104]], "Si": [[0.734, 2.099, 5.128], [9.15, 3.103, 1.747], [1.544, 3.466, 10.376], [7.881, 6.8, 4.738], [0.693, 8.611, 6.857], [7.817, 4.763, 6.706], [2.981, 7.834, 5.275], [7.667, 9.377, 0.546], [7.224, 0.448, 7.245], [6.639, 5.068, 10.746], [3.506, 10.621, 2.114], [5.589, 2.989, 7.481]]}}, "run_times": ["melt and quench on the learned potential PET-MAD-S 1.6 (with VASP's single points, to correct its pressure), 6 runs (97 to 102 atoms): 5,008 to 11,388 s each on 4 vCPUs (AMD EPYC, Intel Xeon).", "r²SCAN+rVV10 relaxation in VASP, 6 runs (97 to 102 atoms): 470 to 3,718 s each on 16 vCPUs (AMD EPYC, Intel Xeon).", "r²SCAN response to a field in VASP, 4 runs (97 to 102 atoms): 2,946 to 3,666 s each on 16 vCPUs (AMD EPYC).", "r²SCAN+rVV10 force constants in VASP, 4 runs (97 to 102 atoms): 942 to 1,214 s each on 16 vCPUs (AMD EPYC, Intel Xeon).", "r²SCAN+rVV10 elastic constants in VASP, 6 runs (97 to 102 atoms): 1,270 to 5,082 s each on 16 vCPUs (AMD EPYC, Intel Xeon).", "HSE06 levels in VASP, 4 runs (97 to 102 atoms): 301 to 557 s each on 16 vCPUs (AMD EPYC).", "r²SCAN optical spectrum in VASP, 4 runs (97 to 102 atoms): 803 to 1,188 s each on 16 vCPUs (AMD EPYC, Intel Xeon)."]}